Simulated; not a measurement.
{"property": "migration barrier of a dopant or an impurity", "host": "TiN", "host_structure": "rock-salt", "guest": "H", "defect": "interstitial H", "definition": "The highest point of the lowest path that was found on which the guest can travel without end in at least one direction, counted from the defect's lowest form (a form is a relaxed local minimum). As for diffusion in equilibrium, the path needn't pass through that form, though a guest that starts there has to get out of it first. The guest may take a host atom's site while that atom stays beside it (within 3.3 Å for the lowest form, unless the path has a lower one, and about 4.7 Å on the way). It leaves out the energy to form the defect, and any trapping at others.", "method": "Plane-wave PAW DFT in our DFT code, on the host's r²SCAN lattice, with the supercell fixed and all atoms free. Forms were relaxed from many starts and joined by climbing-image elastic bands, in r²SCAN at 420 eV, in 128 sites with 2×2×2 k-points. In all it took 21 relaxations and 20 bands in r²SCAN. r²SCAN's barrier is from single points on the deciding structures, at 520 eV with 4×4×4 k-points. It has no spin polarisation. There is no zero-point, thermal, spin–orbit or added dispersion term.", "known_errors": "r²SCAN missed 13 measured barriers of H, C, N and O in elemental metals by 0.18 eV on average (at worst 0.60 too high). No compound was checked. The search can miss a lower form or path. A second one, with other random starts and twice the effort, moved 3 of 97 barriers by over 0.1 eV. VASP, on the same structures, came within 0.02 eV of 18 r²SCAN barriers of closed-shell defects in hosts with a gap, on average, and 0.11 at worst.", "migration_barrier_eV": {"r2SCAN": 0.43}, "r2SCAN_barrier_is_for_travel": "in all three dimensions", "directions": {"about": "These are r²SCAN's as relaxed, and those by extent count from form A. Directions and planes are in the conventional cell, and stand for their equivalents, which together may span more dimensions than one path does. All but the lowest had a lighter search, and so are upper bounds.", "r2SCAN_barriers_by_extent_of_travel_eV": {"in all three dimensions": 0.39}}, "path": {"about": "Structures and energies here are r²SCAN's as relaxed, before the final single points, and energies count from form A. A letter stands for all of a form's copies by symmetry, and a hop may be taken either way. Up to five of the lowest forms are listed, with those on the path. Other atoms than those named may lie well off their sites.", "forms": {"A": {"r2SCAN_energy_eV": 0.0, "is": "H between the sites. Nearest to the guest are 4 Ti at 1.79 to 1.81 Å and 4 N at 1.95 Å."}, "B": {"r2SCAN_energy_eV": 0.09, "is": "H 1.0 Å from a site of N. Nearest to the guest are 1 N at 1.04 Å and 3 Ti at 1.91 to 1.92 Å."}}, "hops": [{"hop": 1, "between": ["A", "B"], "largest_moves": "H by 0.8 Å", "r2SCAN_energies_along_it_eV": [0.0, 0.13, 0.39, 0.2, 0.09], "is_the_highest": true}, {"hop": 2, "between": ["B", "B"], "largest_moves": "H by 1.1 Å", "r2SCAN_energies_along_it_eV": [0.09, 0.18, 0.26, 0.18, 0.09]}], "a_sequence_of_hops_that_repeats": [1, 2, 1], "at_the_highest_saddle": "Nearest to the guest are 1 N at 1.35 Å and 3 Ti at 1.78 Å."}, "r2SCAN_as_relaxed_by_sites_in_the_supercell_eV": {"128": 0.39}, "structures": {"about": "The cells are the host's r²SCAN ones. The atoms are those within 4.5 Å of the guest, in Å from it, as r²SCAN relaxed them. The saddle needn't lie beside the lowest form.", "space_group": "Fm-3m (225)", "conventional_cell_ang": [[4.233, 0.0, 0.0], [0.0, 4.233, 0.0], [0.0, 0.0, 4.233]], "supercell_ang": [[0.0, 8.465, 8.465], [8.465, 0.0, 8.465], [8.465, 8.465, 0.0]], "lowest_form": ["H 0.00 0.00 0.00", "Ti 1.04 -1.03 -1.03", "Ti -1.03 1.04 -1.03", "Ti -1.03 -1.03 1.04", "Ti 1.04 1.04 1.04", "N -1.13 -1.13 -1.13", "N -1.12 1.13 1.13", "N 1.13 -1.12 1.13", "N 1.13 1.13 -1.12", "N -3.16 1.06 -1.05", "N -1.05 1.06 -3.16", "N 1.06 -1.05 -3.16", "N -3.16 -1.05 1.06", "N 1.06 -3.16 -1.05", "N -1.05 -3.16 1.06", "N -1.05 3.17 -1.05", "N 3.17 -1.05 -1.05", "N -1.05 -1.05 3.17", "N 1.06 3.17 1.06", "N 1.06 1.06 3.17", "N 3.17 1.06 1.06", "Ti -3.18 -1.05 -1.05", "Ti -1.05 -1.05 -3.18", "Ti -1.05 -3.18 -1.05", "Ti -3.18 1.07 1.07", "Ti 1.07 1.07 -3.18", "Ti 1.07 -3.18 1.07", "Ti -1.06 3.19 1.07", "Ti 1.07 3.19 -1.06", "Ti 3.19 -1.06 1.07", "Ti 1.07 -1.06 3.19", "Ti -1.06 1.07 3.19", "Ti 3.19 1.07 -1.06"], "highest_saddle": ["H 0.00 0.00 0.00", "N -0.78 -0.78 -0.78", "Ti 1.47 -0.71 -0.71", "Ti -0.71 -0.71 1.47", "Ti -0.71 1.47 -0.71", "N -0.72 1.44 1.44", "N 1.44 -0.72 1.44", "N 1.44 1.44 -0.72", "Ti 1.41 1.41 1.41", "Ti -0.71 -0.71 -2.84", "Ti -0.70 -2.84 -0.70", "Ti -2.84 -0.71 -0.70", "N -2.83 1.42 -0.71", "N 1.42 -0.71 -2.83", "N -2.83 -0.71 1.42", "N -0.71 -2.83 1.42", "N 1.42 -2.83 -0.71", "N -0.71 1.42 -2.83", "Ti -2.82 1.41 1.41", "Ti 1.41 -2.82 1.41", "Ti 1.41 1.41 -2.82", "N -0.71 3.54 -0.71", "N -0.71 -0.71 3.54", "N 3.54 -0.71 -0.71", "Ti -0.71 1.42 3.53", "Ti 3.53 1.42 -0.71", "Ti -0.71 3.53 1.42", "Ti 1.42 3.53 -0.71", "Ti 3.53 -0.71 1.42", "Ti 1.42 -0.71 3.53", "N 1.41 3.52 1.41", "N 3.52 1.41 1.41", "N 1.41 1.41 3.52", "N -2.82 -0.70 -2.83", "N -0.70 -2.83 -2.83", "N -2.83 -2.83 -0.70", "Ti -2.82 1.41 -2.82", "Ti 1.41 -2.82 -2.82", "Ti -2.82 -2.82 1.41"]}, "warnings_in_any_run_including_those_set_aside": {"cutoff_below_recommended": "The cutoff of 420 eV is below the recommended 500 eV.", "neb_end_point": "The last end point is at least 0.086 eV higher than another geometry on the same side of the energy maximum, so the barrier from this end point is underestimated."}, "run_times": ["a stretch of the search, which is many r²SCAN relaxations and elastic bands, in our DFT code, 3 runs (129 atoms): 840 to 6,302 s each on 16 vCPUs (AMD EPYC).", "r²SCAN single point, at the higher cutoff and on the finer mesh, in our DFT code, 4 runs (129 atoms): 337 to 409 s each on 16 vCPUs (AMD EPYC)."]}